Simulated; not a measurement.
{"formula": "RbLiPbCl4", "space_group": "P2_1/m", "property": "band gap", "method": {"name": "HSE06, without phonons or spin–orbit coupling, but for the values that name the coupling", "program": "dft", "known_error": "In our tests on ten halides of Tl or Pb, HSE06 without spin–orbit coupling missed the measured gap by 0.3 eV on average, either way."}, "notes": ["HSE06's band edges were sought on its k-mesh, at points where the ground state's bands lie at or near their edges, and where its own levels pointed to a narrower gap. So a place that symmetry doesn't fix is usually taken from those bands, and is only rough.", "The change that spin–orbit coupling makes to the gap is from HSE06 made self-consistent with it.", "If this is a halide perovskite, its gap with the coupling is far too narrow: in our tests by 0.5 eV with germanium, and in static cubic cells by 1.1 to 2.1 with tin and 1.5 with lead.", "Coordinates of k are in the reciprocal axes of the conventional cell."], "values": {"band_gap_eV": 4.98, "gap_type": "indirect", "valence_top_at": "near k = (0.01, 0.35, 0.48)", "conduction_bottom_at": "near k = (0.5, 0.34, 0)", "least_direct_gap_eV": 5.06, "least_direct_gap_at": "near k = (0.5, 0.34, 0)", "band_gap_with_spin_orbit_eV": 4.38, "least_direct_gap_with_spin_orbit_eV": 4.43}, "structure": {"cell": {"a": 6.638, "b": 6.803, "c": 8.874, "beta": 109.5}, "sites": [["Rb", "2e", 0.2357, 0.25, 0.4353], ["Li", "2e", 0.7185, 0.25, 0.8116], ["Pb", "2e", 0.2724, 0.25, 0.9461], ["Cl", "2e", 0.9186, 0.25, 0.6472], ["Cl", "2e", 0.9268, 0.25, 0.0752], ["Cl", "4f", 0.48, 0.5052, 0.7736]], "relaxed_in": "r²SCAN+rVV10", "starting_structure": "a calculated one from the Alexandria database"}, "ground_state": {"method": "r²SCAN+rVV10", "program": "dft", "energy_above_hull_meV_per_atom": 37, "band_gap_eV": 4.36, "band_gap_with_spin_orbit_eV": 3.75, "magnetic_order": "none"}, "run_times": {"this_property": ["HSE06 single point with band energies, 2 runs (14 atoms): 7 s (12 k-points, bands at 2 k-points) and 22 s (18 k-points, bands at 11 k-points) on 16 vCPUs.", "HSE06+SOC single point with band energies (14 atoms, 12 k-points, bands at 2 k-points): 85 s on 16 vCPUs (Intel Xeon).", "Together these used 30 vCPU-minutes."]}}